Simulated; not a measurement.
{"formula": "La5S6", "space_group": "C2/m", "property": "relaxed structure and formation energy", "method": {"name": "r²SCAN+rVV10", "program": "dft"}, "notes": ["A learned potential took the relaxation's first steps, and DFT finished it. No distortion of lower symmetry was looked for, except any that an order of spins or orbitals brings, so the crystal may be unstable against one.", "The hull is built from a list of measured and predicted phases of these elements, in the same method. Most of those were relaxed by a learned potential and then loosely by DFT, which in a few left the potential's cell as it was.", "The states at the Fermi level are averaged over about 0.1 eV.", "A label such as La1 counts that element's sites, in the structure's order.", "The formation energy is relative to double hcp La and orthorhombic S₈.", "Our list of phases has no other structure of this formula, so none was compared."], "values": {"formation_energy_eV_per_atom": -2.437, "energy_above_hull_meV_per_atom": 62, "cohesive_energy_eV_per_atom": 6.04, "band_gap_eV": 0.0, "states_at_fermi_level_per_eV_per_atom": 0.47, "unenhanced_sommerfeld_coefficient_mJ_per_K2_per_mol_of_atoms": 1.11, "density_g_per_cm3": 4.89, "volume_Å3_per_atom": 27.4, "magnetic_order": "none", "dimensions_of_bonding": 3, "is_polar": false, "nearest_neighbours_Å": {"La–S": 2.91}, "neighbours": {"La1": "6 S at 2.93 Å [LaS₆ octahedron]", "La2": "6 S (2 at 2.91 and 4 at 2.93 Å) [LaS₆ octahedron]", "La3": "6 S (2 at 2.91 and 4 at 2.93 Å) [LaS₆ octahedron]", "S1": "5 La (4 at 2.91 and 1 at 2.93 Å)", "S2": "5 La at 2.93 Å"}, "lowest_mixture_of_other_formulas": [{"formula": "LaS", "space_group": "Fm-3m", "share_of_atoms": 0.545, "formation_energy_eV_per_atom": -2.466, "structure_is_from": "the Materials Project"}, {"formula": "La2S3", "space_group": "Pnma", "share_of_atoms": 0.455, "formation_energy_eV_per_atom": -2.538, "structure_is_from": "the Materials Project"}], "energy_above_that_mixture_meV_per_atom": 62}, "structure": {"cell": {"a": 7.2, "b": 12.432, "c": 7.141, "beta": 109.43}, "sites": [["La", "2a", 0, 0, 0], ["La", "4g", 0, 0.3382, 0], ["La", "4h", 0, 0.167, 0.5], ["S", "4i", 0.2465, 0, 0.7464], ["S", "8j", 0.2459, 0.1689, 0.2458]], "relaxed_in": "r²SCAN+rVV10", "before_relaxation": {"source": "a calculated one from the Alexandria database", "space_group": "C2/m", "cell": {"a": 7.226, "b": 12.471, "c": 7.168, "beta": 109.45}, "sites": [["La", "2a", 0, 0, 0], ["La", "4g", 0, 0.3383, 0], ["La", "4h", 0, 0.1666, 0.5], ["S", "4i", 0.245, 0, 0.748], ["S", "8j", 0.2449, 0.1699, 0.2451]]}}, "notes_on_the_results": {"notes": ["Through their 6 S, La1 and La2 each share edges with 10 La, and corners with 4 La (La–S–La 177 to 178°). Through its 6 S, La3 shares edges with 9 La, and corners with 6 La (La–S–La 177 to 178°).", "The relaxed crystal is itself among the listed phases, one from Alexandria.", "No lower state came from starting with parallel or opposed spins. The first, coarse run had moments, which died in the relaxation."], "on_the_method": {"known_error": "On compounds with a large volume per atom in our tests, it missed measured formation enthalpies by 0.06 eV per atom and volumes by 1.7% on average. Its competing phases and elements may have used any of our builds. Put on one zero, their energies agreed within 0.13 meV per atom in nine of ten, but about one magnetic run in fifty ended in another state."}}, "run_times": {"relaxation_and_ground_state": ["The learned potential PET-MAD, first guess at the structure, which DFT may not use (11 atoms): 9 s on 4 vCPUs (AMD EPYC).", "r²SCAN+rVV10 single point (11 atoms, 36 k-points, spin-polarised): 17 s on 4 vCPUs (AMD EPYC).", "r²SCAN+rVV10 single point, 10 runs (11 atoms): from 7 s (5×5×5 k-mesh, light settings) to 16 s (5×5×5 k-mesh, spin-polarised, light settings) on 16 vCPUs (AMD EPYC), summing to 1.9 min.", "r²SCAN+rVV10 relaxation, 2 runs (11 atoms, 135 k-points, spin-polarised, 4 steps): 20 to 21 s each on 16 vCPUs (AMD EPYC).", "r²SCAN+rVV10 single point with band energies (11 atoms, 180 k-points, bands at 241 k-points): 17 s on 16 vCPUs (AMD EPYC).", "Together these used 47 vCPU-minutes."]}}